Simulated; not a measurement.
{"formula": "CaLaY2", "space_group": "R3m", "property": "a calculation that gave no result", "of": {"calculation": "magnetocrystalline anisotropy", "settings": {"functional": "r2SCAN", "self-consistent": false}}, "method": {"name": "magnetocrystalline anisotropy, for the crystal as relaxed in r²SCAN", "program": "dft"}, "notes": ["The remaining notes are on the crystal's structure and ground state.", "r²SCAN can give a metal moments that are too large, or that the real one lacks, and can choose the wrong order."], "structure": {"cell": {"a": 3.722, "c": 36.829}, "sites": [["Ca", "3a", 0, 0, 0], ["La", "3a", 0, 0, 0.1661], ["Y", "3a", 0, 0, 0.5795], ["Y", "3a", 0, 0, 0.7528]], "relaxed_in": "r²SCAN", "starting_structure": "a calculated one from the Alexandria database"}, "ground_state": {"method": "r²SCAN", "program": "dft", "energy_above_hull_meV_per_atom": 57, "magnetic_order": "ferrimagnetic"}, "notes_on_the_results": {"notes": ["The anisotropy is not settled, since the spins' response to spin–orbit coupling could not be solved."]}, "run_times": {"this_calculation": ["r²SCAN single point with force-theorem magnetic anisotropy, stopped by an error (4 atoms, 256 k-points, spin-polarised): 82 s on 16 vCPUs (AMD EPYC)."]}}